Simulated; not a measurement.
{"formula": "Sc4ZrO", "space_group": "C2/c", "property": "surface energy and work function", "of": {"face": "(1 0 0)", "termination": "half a plane of O, with Sc at 0.66 Å beneath it as cut"}, "method": {"name": "r²SCAN on a slab", "program": "dft", "known_error": "In our r²SCAN tests on four faces of Fe and Ni, work functions were 0.25 to 1.0 eV too low, and Fe's mean surface energy matched measurement; other magnets' are untested."}, "notes": ["Those differ slightly, which adds to the error of any difference between the runs, and can by itself fail a check.", "The slab was started in the crystal's magnetic order, and no other was tried at the face.", "The surface stress is rough: in our test on one face of a metal, it went from 0.8 to 1.9 N/m with the mesh and the thickness.", "The cut leaves half of one plane on each side, and a face that ends in a whole plane can have very different values.", "The cut breaks 40.6 Sc–Sc (3.19 to 3.41 Å) and 17.4 Sc–O (2.23 to 2.27 Å) bonds per nm², for the two new faces together.", "The slab is bare and stoichiometric. A learned potential (PET-OMat) chose its cut and starting positions, from which r²SCAN relaxed it. A reconstruction may have been missed, and no other thickness was tried."], "caution": "The crystal's structure or ground state is in some doubt; see the notes after the results.", "structure": {"cell": {"a": 14.348, "b": 5.662, "c": 6.083, "beta": 105.02}, "sites": [["Sc", "8f", 0.1001, 0.0929, 0.9423], ["Sc", "8f", 0.2025, 0.4362, 0.6631], ["Zr", "4e", 0, 0.4018, 0.25], ["O", "4c", 0.25, 0.25, 0]], "relaxed_in": "r²SCAN", "starting_structure": "a calculated one from the Alexandria database", "slab": {"atoms": 48, "thickness_A": 13.9, "surface_cell": {"a": 8.31, "b": 8.31, "gamma": 85.9}}}, "values": {"surface_energy_J_per_m2": 1.38, "work_function_eV": 3.09, "tensile_surface_stress_averaged_over_directions_N_per_m": -0.4, "outer_atoms_move_out_from_slab_middle_A": {"O": -0.38}}, "ground_state": {"method": "r²SCAN", "program": "dft", "energy_above_hull_meV_per_atom": 25, "magnetic_order": "antiferromagnetic", "kind_of_order_is_decided_in_this_method": false}, "notes_on_the_results": {"notes": ["Another cut of this face gives 1.43 J/m², as the mean of its two sides.", "Another cut of this face gives 1.41 J/m², as the mean of its two sides.", "The remaining notes are on the crystal's structure and ground state.", "The magnetic order is undecided, since the lowest states are too close to rank with confidence. DFT often gives a metal weak moments that the real one lacks, so this one's may not be real."]}, "run_times": {"this_property": ["The learned potential PET-OMat, first guess at the structure, which DFT may not use (24 atoms): 9 s on 4 vCPUs (AMD EPYC).", "The learned potential PET-OMat, screening and relaxations of candidate slabs, 4 runs (at most 96 atoms): from 66 s (1 face) to 6.3 min (14 faces) on 16 vCPUs (AMD EPYC), summing to 11 min.", "r²SCAN relaxation in a fixed cell (96 atoms, 14 k-points, spin-polarised, cell with vacuum, 8 steps): 31 min on 32 vCPUs (AMD EPYC).", "r²SCAN relaxation in a fixed cell, 6 runs (spin-polarised, cell with vacuum): from 2.2 min (24 atoms, 42 k-points, 6 steps) to 22 min (48 atoms, 25 k-points, 8 steps) on 16 vCPUs (AMD EPYC), summing to 64 min.", "r²SCAN single point (96 atoms, 30 k-points, spin-polarised, cell with vacuum): 22 min on 32 vCPUs (AMD EPYC).", "r²SCAN single point (24 atoms, 90 k-points, spin-polarised, cell with vacuum): 21 min on 4 vCPUs (Intel Xeon Platinum 8259CL).", "r²SCAN single point, 7 runs (spin-polarised): from 5.3 min (48 atoms, 245 k-points) to 23 min (48 atoms, 40 k-points, cell with vacuum) on 16 vCPUs (AMD EPYC), summing to 76 min.", "r²SCAN single point (24 atoms, 600 k-points, spin-polarised): 3.3 h on 16 vCPUs (AMD EPYC).", "r²SCAN single point, 2 runs (spin-polarised): 14 s (48 atoms, 225 k-points) and 30 s (24 atoms, 600 k-points) on one H100 GPU.", "r²SCAN single point (24 atoms, 450 k-points, spin-polarised): 4.4 min on 16 vCPUs (AMD EPYC).", "Together these used 124 vCPU-hours and 44 s of an H100.", "These runs were for 7 cuts of its faces together."]}}